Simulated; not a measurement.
{"property": "formation energy and charge levels of a defect in a 2D semiconductor or insulator", "host": "monolayer BiOCl (matlockite type)", "formula": "BiOCl", "defect": "Te on a site of O", "symbol": "Te_O", "series": ["Atoms on a site of O, in monolayer BiOCl, with what is put in changing", "Monolayers with Te on the site of an anion, with the host changing"], "method": "Plane-wave PAW DFT in our DFT code, on a free-standing monolayer that repeats only in its plane, with no symmetry and no vibrations. r²SCAN+rVV10 made 91 rough relaxations in a cell of 54 sites at one k-point, from different sites, remade bonds, random moves and net spins, and from the lowest neutral shapes among 120 relaxations in a learned potential. The search had no starts from the learned potential PET-MAD. In 3,051 other cases its starts gave a neutral form over 0.1 eV (4% of a typical gap) below the other first starts' in 1.0%, and such a form of another defect in 2.4%. That test covered only neutral states. r²SCAN+rVV10 relaxed the lowest few at each charge in the main cell of 150 sites at Γ, and HSE06, which has no dispersion here, relaxed the lowest few of those, and each charge's shape at the next. r²SCAN+rVV10 also tried HSE06's lowest. rev-vdW-DF2 relaxed only r²SCAN+rVV10's lowest, or failing that HSE06's. Each of these three functionals has its own lattice, which is held. Forces were brought under 0.025 eV/Å. The charges from −2 to +2 were tried. The screened hybrid is a single point on HSE06's structure. It is r²SCAN with a share of exact exchange that follows the sheet's calculated screening, from 16% at short range to 100% at long range. Spin–orbit coupling is only in the values that name it, which are single points with any moment along the normal. Each listed charge's lowest state in the main cell was tested by our DFT code's search for lower electronic states. A charged cell is corrected to a lone defect by our own form of the dielectric-slab correction (after Komsa and others, Phys. Rev. X 4, 031044), with r²SCAN+rVV10's static polarisabilities and the far atoms' potentials.", "lab_check_and_known_error": "This kind missed its lab check for levels, sites and ionisation energies, and passed it for the type of doping. The levels were measured by tunnelling in Mo and W dichalcogenides on substrates, while these sheets are free, and are themselves uncertain by 0.1 to 0.35 eV. With spin–orbit shifts added, HSE06's one-electron levels missed 21 measured depths by 0.30 eV on average (14% of the gap, against a mark of 10%), mostly by being shallower, and ordered 87% of clearly different pairs rightly. Its charge transition levels missed 12 by 0.29 eV (15%), the screened hybrid's by 0.27 (14%), and both ordered only 55% rightly. HSE06 had the measured type of doping in 24 of 26 cases, and the site, shape or spin in 10 of 14, some of them measured on thicker crystals, and two hosts' ionisation energies missed by 3% on average. Before doubtful measurements were set aside those were 25 of 29, 10 of 15 and, for three hosts, 6%. No formation energy was checked against a measurement. In r²SCAN+rVV10, and mostly in Mo and W dichalcogenides, a cell about twice as large moved formation energies and levels by 0.02 eV on average (under 1% of the mean energy or gap), though a shallow carrier's can move by 0.2. In that functional VASP repeated 49 formation energies to 0.02 eV on average (0.7% of their mean size), and 99 levels to under 0.01 eV (0.3% of the gap). In 59 cases from across this kind, a search with three times the starts found an HSE06 state that was over 0.1 eV lower (4% of a typical gap) at 10 of 195 charges, by up to 0.85 eV, though at none in a Mo or W dichalcogenide.", "definitions": "A defect counts as named while its guests stay near their sites and no other atom leaves its own by most of a bond. Other defects of the same atoms, such as swaps, weren't searched in full. Charge transition levels are thermodynamic, between the lowest shapes and spins found at each charge, and include the weakly screened energy of charging a sheet in vacuum. Of the band gaps, only the screened hybrid's and G₀W₀'s have that energy too, so a level just beyond another method's edge (a negative depth) can be inside a free sheet's gap. The screened hybrid's depths can be a few tenths of an eV too large, as its gap is mostly wider than G₀W₀'s and lacks spin–orbit coupling. A substrate or a dielectric would narrow the gap, and make donors and acceptors shallower. A carrier spreads over the cell if its mean weight on the outer half of the atoms is over 60% of that on all. A charge that is only such a carrier isn't counted, and a method that doesn't hold a charge has no value for its levels. A defect that is positive at mid-gap acts as a donor, and one that is negative as an acceptor, while a neutral one may still be a deep trap. There two charges are given where a level lies within 0.1 eV, and a neutral defect's spread carrier counts as given up. The screening length is 2π times the in-plane polarisability. One-electron levels are Kohn–Sham eigenvalues above that method's valence band, aligned by the far atoms with no charge correction. They're among the ten bands on either side of the last filled one, less those that spread over the cell. Without spin or spin–orbit coupling each holds two electrons. HSE06's solid reservoirs have r²SCAN+rVV10's cells, which are scaled to its own minimum unless they hold layers, chains or molecules. In a limit that is rich in one of the host's elements, the monolayer sets the other's, and no further compound is considered. A method in which the monolayer is unstable against its elements has no such limits. Heights count from the bent sheet, and nearest atoms are in Å from the defect's middle, with z along the normal. Moments are Hirshfeld's. A small v is a vacancy.", "notes": ["In HSE06 and r²SCAN+rVV10 neutral Te_O is metastable, since the same atoms are lower as another defect, which is described at the end. No barrier between them was calculated, and no other neutral value is of that form.", "At the charge -2 the atoms ended in HSE06 as another defect than when neutral, or didn't settle, so the levels and the stable charges leave it out.", "The charge +3 wasn't tried, and may be stable too.", "In HSE06 the charge -1 is stable over less than 0.15 eV, which is within the method's error."], "host_values": {"lattice_constants_Å": {"HSE06": [3.855], "r²SCAN+rVV10": [3.851], "rev-vdW-DF2": [3.877]}, "bonds_in_HSE06_Å": {"Bi–O": [2.3], "Bi–Cl": [3.06]}, "band_gap_eV": {"HSE06": 3.77, "screened hybrid": 4.93, "r²SCAN+rVV10": 3.2, "rev-vdW-DF2": 2.75, "r²SCAN+rVV10 with spin–orbit coupling": 2.85, "G₀W₀ from r²SCAN, on HSE06's structure": 4.82}, "valence_band_from_the_vacuum_eV": {"HSE06": -8.18, "screened hybrid": -8.81, "r²SCAN+rVV10": -7.71, "rev-vdW-DF2": -7.66, "r²SCAN+rVV10 with spin–orbit coupling": -7.74}, "static_screening_length_in_r²SCAN+rVV10_Å": 226.0, "carriers_trapped_by_the_perfect_sheet": {"about": "In the same cells and methods, the sheet with no defect was searched for a pair of holes or of electrons that traps itself, from joined atoms and broken bonds, and in HSE06 for a single carrier, from a few distortions. A positive depth means that they are lower trapped than in the band, and a negative one that the state is metastable. No barrier to trapping was calculated, and none of this was checked against a measurement.", "states": [{"carriers": "two electrons", "structure_in_HSE06": "Of the host's atoms, these have drawn together: Bi–Bi from 3.86 to 3.00 Å. Of the host's atoms, these have drawn apart: Bi–O from 2.30 to 2.90 Å and Bi–O from 2.30 to 2.91 Å.", "transition": "(0/-2)", "below_the_conduction_band_eV": {"HSE06": -0.48, "screened hybrid": 0.02, "r²SCAN+rVV10": -0.71}}, {"carriers": "a hole", "structure_in_HSE06": "No bond is made or broken. The largest moment is 0.16 μB, on Bi.", "transition": "(+1/0)", "above_the_valence_band_eV": {"HSE06": -0.05, "screened hybrid": 0.51}}, {"carriers": "two holes", "structure_in_HSE06": "One O lies 1.30 Å sideways from a site of O, with 1 O at 1.45 Å and 2 Bi at 2.29 Å. From it, that site's other neighbours are 3 O at 3.00 (×2) and 3.87 Å and 2 Bi at 3.45 Å.", "transition": "(+2/0)", "above_the_valence_band_eV": {"HSE06": 0.07, "screened hybrid": 0.5, "r²SCAN+rVV10": -0.53}}]}, "formation_energy_eV_per_formula_unit": {"HSE06": -3.67, "r²SCAN+rVV10": -4.31, "rev-vdW-DF2": -4.11}}, "formation_energy_when_neutral_eV": {"caution": "Some of these results are doubtful; see the notes after them.", "from solid Te (P3_121) and O₂ gas": {"HSE06": 5.21, "r²SCAN+rVV10": 6.04, "rev-vdW-DF2": 5.74}, "notes_on_the_results": {"caution": ["At the charge 0 the same atoms were 0.8 eV lower as another defect, in HSE06, which isn't counted."]}}, "charge_with_the_Fermi_level_at_mid_gap": {"HSE06": "+1 or 0", "screened hybrid": "0", "r²SCAN+rVV10": "0", "rev-vdW-DF2": "0"}, "charges_stable_within_the_gap": {"HSE06": [2, 1, 0, -1], "screened hybrid": [2, 1, 0, -1]}, "charge_transition_levels": [{"transition": "(+2/+1)", "caution": "Some of these results are doubtful; see the notes after them.", "from_the_vacuum_eV": {"HSE06": -6.94, "screened hybrid": -7.03, "r²SCAN+rVV10": -7.01, "rev-vdW-DF2": -6.95, "r²SCAN+rVV10 with spin–orbit coupling": -7.1}, "above_the_valence_band_eV": {"HSE06": 1.24, "screened hybrid": 1.78, "r²SCAN+rVV10": 0.7, "rev-vdW-DF2": 0.71, "r²SCAN+rVV10 with spin–orbit coupling": 0.63}, "below_the_conduction_band_eV": {"HSE06": 2.53, "screened hybrid": 3.15, "r²SCAN+rVV10": 2.5, "rev-vdW-DF2": 2.05, "r²SCAN+rVV10 with spin–orbit coupling": 2.21}, "notes_on_the_results": {"caution": ["At the charge +2 the same atoms were 1.4 eV lower as another defect, in HSE06, which isn't counted."]}}, {"transition": "(+1/0)", "caution": "Some of these results are doubtful; see the notes after them.", "from_the_vacuum_eV": {"HSE06": -6.39, "screened hybrid": -6.5, "r²SCAN+rVV10": -6.33, "rev-vdW-DF2": -6.41, "r²SCAN+rVV10 with spin–orbit coupling": -6.39}, "above_the_valence_band_eV": {"HSE06": 1.79, "screened hybrid": 2.31, "r²SCAN+rVV10": 1.38, "rev-vdW-DF2": 1.25, "r²SCAN+rVV10 with spin–orbit coupling": 1.34}, "below_the_conduction_band_eV": {"HSE06": 1.98, "screened hybrid": 2.62, "r²SCAN+rVV10": 1.81, "rev-vdW-DF2": 1.51, "r²SCAN+rVV10 with spin–orbit coupling": 1.5}, "notes_on_the_results": {"caution": ["At the charge 0 the same atoms were 0.8 eV lower as another defect, in HSE06, which isn't counted."]}}, {"transition": "(0/-1)", "caution": "Some of these results are doubtful; see the notes after them.", "from_the_vacuum_eV": {"HSE06": -4.53, "screened hybrid": -4.56, "r²SCAN+rVV10": -4.48, "rev-vdW-DF2": -4.58, "r²SCAN+rVV10 with spin–orbit coupling": -4.8}, "above_the_valence_band_eV": {"HSE06": 3.64, "screened hybrid": 4.24, "r²SCAN+rVV10": 3.23, "rev-vdW-DF2": 3.08, "r²SCAN+rVV10 with spin–orbit coupling": 2.94}, "below_the_conduction_band_eV": {"HSE06": 0.12, "screened hybrid": 0.69, "r²SCAN+rVV10": -0.03, "rev-vdW-DF2": -0.32, "r²SCAN+rVV10 with spin–orbit coupling": -0.09}, "notes_on_the_results": {"caution": ["At the charge 0 the same atoms were 0.8 eV lower as another defect, in HSE06, which isn't counted. At the charge -1 the same atoms were 1.3 eV lower as another defect, in HSE06, which isn't counted."]}}], "agreement_of_the_methods": "HSE06, r²SCAN+rVV10 and rev-vdW-DF2 agree on the sign of the formation energy from the elements, and span 0.83 eV, or 14% of the largest. HSE06, screened hybrid, r²SCAN+rVV10 and rev-vdW-DF2 agree on its charge at mid-gap, though a level lies close to there. From the vacuum, the 4 functionals' (+2/+1) levels span 0.09 eV, or 2% of HSE06's gap. From the vacuum, the 4 functionals' (+1/0) levels span 0.17 eV, or 5% of HSE06's gap. From the vacuum, the 4 functionals' (0/-1) levels span 0.10 eV, or 3% of HSE06's gap.", "states": [{"charge": 2, "method": "HSE06", "net_spin_μB": 0, "structure": "One Bi lies 1.07 Å outwards and 0.90 Å sideways from a site of Bi, with 2 O at 2.15 and 2.24 Å, 2 Cl at 2.51 and 2.82 Å, 1 Te at 3.17 Å and 1 Bi at 3.50 Å. From it, that site's other neighbours are 2 Cl at 3.16 and 3.65 Å and 1 O at 3.61 Å. One O lies 1.25 Å inwards and 0.68 Å sideways from a site of Cl, with 3 Bi at 2.15, 2.21 and 2.30 Å. From it, that site's other neighbours are 3 O at 2.47, 2.63 and 2.94 Å and 2 Bi at 3.33 and 3.73 Å. One Cl lies 1.19 Å outwards and 1.20 Å sideways from a site of Cl, with 1 Bi at 2.51 Å. One Te lies 0.05 Å along the normal and 1.06 Å sideways from a site of O, with 2 Cl at 2.59 and 2.67 Å and 5 Bi at 2.91, 3.17, 3.30, 3.33 and 3.37 Å. From it, that site's other neighbours are 3 O at 3.03, 3.24 and 3.84 Å. A site of O is empty, and around it Bi–O is 2.21 (×2), 2.28, 2.38 and 2.79 Å, against 2.30 Å in the perfect sheet. Of the host's atoms, these have drawn together: Bi–Cl from 3.06 to 2.63 Å, Bi–Cl from 3.06 to 2.66 Å and Bi–Cl from 3.06 to 2.70 Å. Of the host's atoms, these have drawn apart: Bi–O from 2.30 to 2.79 Å (×2). The sheet bends by 0.3 Å across the cell.", "Bader_charges_e": ["Bi +1.80", "O -1.25", "Cl -0.56", "Te +0.15"], "one_electron_levels_in_the_gap_eV": {"HSE06": ["0.25: filled, 43% on Te, 25% on Cl, 20% on O, 12% on Bi", "0.50: filled, 34% on Te, 30% on Cl, 19% on Bi, 16% on O", "3.66: empty, 40% on Cl, 35% on Te, 18% on Bi, 6% on O"], "r²SCAN+rVV10 with spin–orbit coupling": ["0.13 (×2): filled", "0.45 (×2): filled", "2.62 (×2): empty"]}, "charge_correction_eV": 2.31, "nearest_atoms": ["Bi 0.88 -0.05 2.46", "O -1.02 -0.47 1.53", "Cl 0.13 -1.87 4.02", "Te 0.50 1.89 -0.02", "Bi -0.77 -1.19 -0.53", "O 1.32 -1.25 0.62", "Bi -3.01 0.67 1.41", "Bi 1.32 4.87 1.22", "O -2.95 -1.12 0.13", "O 3.34 0.84 -0.03", "Cl 1.15 0.90 -2.32", "Bi 3.42 2.66 -1.35", "Cl -0.65 2.70 2.25", "O 3.10 4.71 -0.05", "Cl 3.40 -1.20 2.98", "O -2.81 2.85 -0.33", "Bi -1.29 3.17 -1.91", "O -0.97 4.76 -0.38", "O -0.81 -3.14 0.33", "Bi 1.27 -3.42 1.58", "Cl 3.06 2.86 2.57", "Bi -2.86 -3.24 1.44", "Cl -2.79 0.78 -2.60", "Cl 1.07 4.72 -2.75", "Bi 3.07 -1.19 -0.88", "Cl -0.86 -5.14 2.78", "Cl -4.52 -0.90 2.88", "Bi 5.01 0.84 1.35", "O 1.13 6.63 -0.11", "O -4.78 0.83 -0.02"], "next_states_found": [{"higher_by_eV": {"HSE06": 0.66}, "net_spin_μB": 2, "structure": "One Te lies 0.21 Å along the normal and 0.66 Å sideways from a site of O, with 1 O at 2.35 Å and 4 Bi at 2.87, 2.98, 3.10 and 3.14 Å. From it, that site's other neighbours are 3 O at 3.01, 3.10 and 3.46 Å. Of the host's atoms, these have drawn together: Bi–Cl from 3.06 to 2.60 Å, Bi–Cl from 3.06 to 2.64 Å, Bi–Cl from 3.06 to 2.67 Å and Bi–Cl from 3.06 to 2.68 Å. Of the host's atoms, these have drawn apart: Bi–Cl from 3.06 to 3.57 Å, Bi–Cl from 3.06 to 3.60 Å, Bi–Cl from 3.06 to 3.64 Å, Bi–O from 2.30 to 3.10 Å and Bi–O from 2.30 to 3.19 Å, among others. The sheet bends by 0.2 Å across the cell."}]}, {"charge": 1, "method": "HSE06", "net_spin_μB": 1, "structure": "One Bi lies 2.25 Å outwards and 0.29 Å sideways from a site of Bi, with 3 Cl at 2.55, 2.68 and 2.78 Å and 1 Te at 2.84 Å. From it, that site's other neighbours are 1 Cl at 3.02 Å and 3 O at 4.15, 4.42 and 4.74 Å. One Te lies 0.76 Å along the normal and 0.91 Å sideways from a site of O, with 4 Bi at 2.84, 3.12, 3.16 and 3.37 Å. From it, that site's other neighbours are 4 O at 2.46, 2.99, 3.48 and 3.51 Å. Those two sites are 2.30 Å apart. Of the host's atoms, these have drawn together: Bi–Cl from 3.06 to 2.62 Å. Of the host's atoms, these have drawn apart: Bi–Cl from 3.06 to 3.58 Å, Bi–Cl from 3.06 to 3.59 Å, Bi–Cl from 3.06 to 3.73 Å (×2), Bi–Cl from 3.06 to 3.75 Å and Bi–Cl from 3.06 to 3.83 Å, among others.", "largest_moments_μB": ["Te 0.51", "O 0.21", "Cl 0.06"], "Bader_charges_e": ["Bi +1.51", "Te -0.10"], "one_electron_levels_in_the_gap_eV": {"HSE06": ["0.84: up, filled, 50% on Te, 21% on O, 17% on Cl, 12% on Bi", "1.44: up, filled, 46% on Te, 26% on O, 16% on Cl, 12% on Bi", "3.72: up, empty, 59% on Bi, 19% on Cl, 12% on O, 10% on Te", "1.02: down, filled, 51% on Te, 20% on O, 16% on Cl, 12% on Bi", "2.94: down, empty, 38% on Te, 27% on O, 20% on Bi, 14% on Cl", "3.77: down, empty, 58% on Bi, 18% on Cl, 15% on O, 9% on Te"], "r²SCAN+rVV10 with spin–orbit coupling": ["0.75: filled", "0.90: filled", "1.33: filled", "2.10: empty", "2.50: empty", "2.54: empty"]}, "charge_correction_eV": 0.63, "nearest_atoms": ["Bi 0.38 0.03 -3.50", "Te -0.38 -0.03 -0.76", "O 0.68 2.00 0.14", "Cl -1.25 1.97 -3.77", "Bi -3.43 -0.10 -1.40", "O 2.73 -0.15 0.24", "Bi -1.36 2.09 1.37", "Cl -1.42 -1.95 -3.34", "O -3.26 -1.92 -0.11", "O -3.24 1.82 -0.05", "Bi -1.11 -2.34 1.59", "Cl 2.42 1.77 -2.80", "Cl 2.46 -1.98 -2.64", "O 0.76 -2.49 0.50", "Cl -3.27 -0.05 2.58", "Cl 0.71 -0.16 2.73", "Bi 2.55 1.76 1.31", "Bi 4.42 -0.14 -1.14", "Bi 2.67 -1.98 1.42", "O -1.37 -3.96 0.12", "O -1.35 3.79 0.02", "Bi 0.75 -3.98 -1.06", "Bi 0.70 3.81 -1.18", "O -5.21 -0.06 -0.07", "Bi -5.09 -1.98 1.21", "Bi -3.22 -3.95 -1.20", "O 4.47 1.86 0.02", "Bi -5.16 1.82 1.21", "O 2.58 3.81 0.01", "O 4.53 -2.08 0.04"], "next_states_found": [{"higher_by_eV": {"HSE06": 0.59}, "net_spin_μB": 1, "structure": "One Te lies 0.26 Å along the normal and 0.28 Å sideways from a site of O, with 4 Bi at 2.88, 2.92 (×2) and 3.08 Å. From it, that site's other neighbours are 4 O at 2.90, 2.95 and 3.17 (×2) Å. Of the host's atoms, these have drawn together: Bi–Cl from 3.06 to 2.63 Å and Bi–Cl from 3.06 to 2.69 Å. Of the host's atoms, these have drawn apart: Bi–Cl from 3.06 to 3.52 Å, Bi–Cl from 3.06 to 3.80 Å, Bi–O from 2.30 to 3.01 Å, Bi–O from 2.30 to 3.19 Å and Bi–O from 2.30 to 3.50 Å, among others."}]}, {"charge": 0, "method": "HSE06", "net_spin_μB": 0, "structure": "One Te lies on a site of O, with 4 Bi at 2.88 Å. From it, that site's other neighbours are 4 O at 3.06 Å. Of the host's atoms, these have drawn apart: Bi–Cl from 3.06 to 3.64 Å (×2), Bi–Cl from 3.06 to 3.66 Å (×2), Bi–O from 2.30 to 3.34 Å and Bi–O from 2.30 to 3.35 Å (×3).", "Bader_charges_e": ["Te -0.35"], "one_electron_levels_in_the_gap_eV": {"HSE06": ["0.66: filled, 40% on Cl, 34% on Te, 20% on Bi, 6% on O", "0.74 (×2): filled, 35% on Te, 25% on Cl, 20% on Bi, 20% on O"], "r²SCAN+rVV10 with spin–orbit coupling": ["0.31 (×2): filled", "0.62 (×2): filled", "0.68 (×2): filled"]}, "nearest_atoms": ["Te 0.00 0.00 -0.01", "Bi 0.33 2.29 1.71", "Bi -0.33 -2.28 1.72", "Bi -2.29 0.34 -1.72", "Bi 2.29 -0.34 -1.72", "O 2.00 2.29 0.33", "O 2.29 -2.00 -0.34", "O -2.00 -2.29 0.33", "O -2.29 2.00 -0.33", "Cl 2.04 0.25 2.79", "Cl -2.04 -0.25 2.79", "Cl 0.25 -2.06 -2.80", "Cl -0.26 2.06 -2.80", "O -3.89 -0.08 -0.11", "O 3.89 0.09 -0.12", "O 0.09 -3.89 0.11", "O -0.09 3.89 0.11", "Bi -1.94 -3.90 -1.13", "Bi 1.94 3.90 -1.13", "Bi 3.90 -1.94 1.13", "Bi -3.90 1.95 1.13", "Bi 1.92 -3.96 -1.24", "Bi 3.96 1.92 1.24", "Bi -3.96 -1.92 1.24", "Bi -1.92 3.96 -1.24"]}, {"charge": -1, "method": "HSE06", "net_spin_μB": 1, "structure": "One Bi lies 1.26 Å outwards and 1.04 Å sideways from a site of Bi, with 1 O at 2.16 Å, 1 Cl at 2.60 Å, 1 Te at 3.12 Å and 1 Bi at 3.44 Å. From it, that site's other neighbours are 2 O at 3.06 and 4.25 Å and 3 Cl at 3.11, 3.29 and 4.24 Å. One Cl lies 1.02 Å outwards and 0.78 Å sideways from a site of Cl, with 1 Bi at 2.60 Å. From it, that site's other neighbours are 4 O at 3.17, 3.86, 4.12 and 4.78 Å and 3 Bi at 3.23, 3.38 and 4.28 Å. One Te lies 0.45 Å along the normal and 0.47 Å sideways from a site of O, with 4 Bi at 2.89, 2.92 (×2) and 3.12 Å. From it, that site's other neighbours are 4 O at 2.96, 3.00 and 3.27 (×2) Å. Of the host's atoms, these have drawn apart: Bi–Cl from 3.06 to 3.57 Å, Bi–Cl from 3.06 to 3.61 Å, Bi–Cl from 3.06 to 3.66 Å, Bi–O from 2.30 to 2.96 Å and Bi–O from 2.30 to 2.99 Å, among others.", "largest_moments_μB": ["Bi 0.58", "Bi 0.11"], "Bader_charges_e": ["Bi +1.27", "Cl -0.64", "Te -0.38"], "one_electron_levels_in_the_gap_eV": {"HSE06": ["0.48: up, filled, 35% on Te, 32% on Cl, 20% on Bi, 13% on O", "0.81: up, filled, 37% on Te, 25% on Cl, 20% on Bi, 17% on O", "0.86: up, filled, 38% on Te, 24% on Cl, 20% on Bi, 18% on O", "2.13: up, filled, 62% on Bi, 20% on Cl, 14% on O", "0.53: down, filled, 38% on Te, 31% on Cl, 20% on Bi, 12% on O", "0.81: down, filled, 37% on Te, 25% on Cl, 20% on Bi, 17% on O", "0.87: down, filled, 38% on Te, 24% on Cl, 20% on Bi, 18% on O", "3.63: down, empty, 64% on Bi, 19% on Cl, 15% on O"], "r²SCAN+rVV10 with spin–orbit coupling": ["0.24 (×2): filled", "0.63 (×2): filled", "0.81 (×2): filled", "1.68: filled", "2.46: empty"]}, "charge_correction_eV": 0.53, "nearest_atoms": ["Bi -0.49 -0.19 -2.54", "Cl -1.57 1.86 -3.73", "Te 1.76 -0.83 -0.48", "O -0.38 1.18 -0.87", "O -1.83 -1.01 0.09", "Bi 2.49 1.29 1.39", "Bi 1.97 -2.96 1.50", "Bi 4.38 -1.12 -1.66", "O 0.14 -3.20 0.38", "O 4.20 1.28 0.05", "O 4.38 -2.79 -0.26", "Bi 0.27 3.22 -1.44", "Cl -1.74 -3.02 -2.74", "O -3.50 1.11 -0.16", "Bi -3.60 3.12 -1.33", "Bi -3.58 -1.00 -1.26", "Cl 4.12 -0.74 2.57", "Cl 2.26 1.56 -2.97", "O -1.66 3.21 -0.12", "Cl 2.69 -2.94 -3.01", "Cl 0.19 -1.08 2.76", "Bi -1.62 1.04 0.93", "Cl -1.65 5.19 -2.74", "Bi -1.75 -2.76 1.36", "Cl -5.48 1.08 -2.71", "O 2.12 3.01 -0.06", "O 2.30 -4.71 0.04", "Bi 0.20 -4.74 -1.11", "O 6.13 -0.79 -0.13", "Bi 6.09 -2.75 1.12"]}], "lowest_neutral_shapes_of_the_search": [{"method": "r²SCAN+rVV10, roughly, in the small cell", "above_the_lowest_eV": 0.0, "net_spin_μB": 0, "structure": "One Te lies on a site of O, with 4 Bi at 2.86 Å. From it, that site's other neighbours are 4 O at 3.00 Å. Of the host's atoms, these have drawn apart: Bi–Cl from 3.06 to 3.52 Å, Bi–Cl from 3.06 to 3.53 Å, Bi–O from 2.30 to 3.30 Å (×2), Bi–O from 2.30 to 3.33 Å and Bi–O from 2.30 to 3.35 Å."}, {"method": "r²SCAN+rVV10, roughly, in the small cell", "above_the_lowest_eV": 0.38, "net_spin_μB": 0, "structure": "One Te lies 0.32 Å along the normal and 0.40 Å sideways from a site of O, with 4 Bi at 2.82 (×3) and 2.85 Å. From it, that site's other neighbours are 4 O at 2.79 (×2) and 3.12 (×2) Å. Of the host's atoms, these have drawn apart: Bi–Cl from 3.06 to 3.70 Å, Bi–Cl from 3.06 to 3.71 Å, Bi–O from 2.30 to 3.40 Å and Bi–O from 2.30 to 3.42 Å."}], "the_same_neutral_atoms_as_another_defect": {"lower_by_eV": {"HSE06": 0.83, "r²SCAN+rVV10": 0.78}, "method": "HSE06", "net_spin_μB": 0, "structure": "One Cl lies 2.69 Å beyond the sheet's outer plane of atoms, leaning from its nearest atom, with 1 Bi at 2.43 Å. One Bi lies 1.70 Å outwards and 0.06 Å sideways from a site of Bi, with 3 Cl at 2.43, 2.76 and 2.81 Å and 1 Te at 2.85 Å. From it, that site's other neighbours are 1 Cl at 3.07 Å and 3 O at 3.58, 3.61 and 3.72 Å. One Te lies 0.62 Å outwards and 0.17 Å sideways from a site of Cl, with 4 Bi at 2.85, 3.25, 3.29 and 3.40 Å. From it, that site's other neighbours are 3 O at 3.69, 3.79 and 3.83 Å. A site of O is empty, and around it Bi–O is 2.22 (×2), 2.27, 2.38 and 2.42 (×2) Å, against 2.30 Å in the perfect sheet."}, "run_times": ["r²SCAN+rVV10 single point in our DFT code (54 atoms): 20 s on 4 vCPUs (AMD EPYC).", "r²SCAN+rVV10 rough relaxations of the search, up to eight in turn, in our DFT code, 20 runs (54 atoms): 75 to 1,450 s each on 4 vCPUs (AMD EPYC 9755).", "relaxations with a learned potential, and not DFT (54 atoms): 16 s on one shared H100.", "r²SCAN+rVV10 single point in our DFT code, 7 runs (150 atoms): 66 to 393 s each on 16 vCPUs (AMD EPYC, AMD EPYC 9755).", "r²SCAN+rVV10 relaxation in our DFT code, 14 runs (150 atoms): 257 to 2,265 s each on 16 vCPUs (AMD EPYC 9755).", "HSE06 single point in our DFT code (150 atoms): 15 s on one H200.", "HSE06 relaxation in our DFT code, 20 runs (150 atoms): 17 to 83 s each on one H100.", "r²SCAN+rVV10 search for a lower electronic state in our DFT code, 6 runs (150 atoms): 376 to 647 s each on 16 vCPUs (AMD EPYC 9755).", "HSE06 search for a lower electronic state in our DFT code, 6 runs (150 atoms): 47 to 58 s each on one H100.", "screened hybrid single point in our DFT code (150 atoms): 45 s on one H200.", "screened hybrid single point with a search for a lower electronic state in our DFT code, 5 runs (150 atoms): 56 to 150 s each on one H100.", "rev-vdW-DF2 single point in our DFT code (150 atoms): 45 s on 16 vCPUs (AMD EPYC).", "rev-vdW-DF2 relaxation with a search for a lower electronic state in our DFT code, 5 runs (150 atoms): 221 to 612 s each on 16 vCPUs (AMD EPYC 9755).", "r²SCAN+rVV10 spin–orbit single point in our DFT code (150 atoms): 15 s on one H200.", "r²SCAN+rVV10 spin–orbit single point with a search for a lower electronic state in our DFT code, 5 runs (150 atoms): 15 to 45 s each on one H100."]}